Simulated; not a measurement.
{"formula": "BaSrMo2O8", "space_group": "I-4m2", "property": "band gap", "method": {"name": "HSE06, without phonons or spin–orbit coupling, but for the values that name the coupling", "program": "dft"}, "notes": ["Coordinates of k are in the reciprocal axes of the conventional cell."], "structure": {"cell": {"a": 7.859, "c": 6.988}, "sites": [["Ba", "2a", 0, 0, 0], ["Sr", "2c", 0, 0.5, 0.25], ["Mo", "2b", 0, 0, 0.5], ["Mo", "2d", 0, 0.5, 0.75], ["O", "8i", 0.18, 0, 0.6526], ["O", "8i", 0.3255, 0, 0.0907]], "relaxed_in": "r²SCAN", "starting_structure": "a calculated one from the Alexandria database"}, "values": {"band_gap_eV": 5.41, "gap_type": "indirect", "valence_top_at": "zone-boundary point k = (0.5, 0, 0.5)", "conduction_bottom_at": "Γ", "least_direct_gap_eV": 5.45, "least_direct_gap_at": "Γ", "band_gap_with_spin_orbit_eV": 5.4}, "measured": ["Measured on BaSr(MoO4)2 (alloy, I41/a): band gap 4.71 eV (nanostructure, UV-visible absorption)."], "ground_state": {"method": "r²SCAN", "program": "dft", "energy_above_hull_meV_per_atom": 50, "band_gap_eV": 4.35, "magnetic_order": "none"}, "notes_on_the_results": {"notes": ["The gap with spin–orbit coupling is HSE06's, less the 0.01 eV that the coupling takes from the gap in r²SCAN on this structure."], "on_the_method": {"known_error": "In our tests on 35 oxides of early transition metals to which it gave over 4 eV, HSE06's gap was always wider than the measured one, mostly an edge of absorption, by 1.0 eV on average."}}, "run_times": {"this_property": ["HSE06 single point with band energies (12 atoms, 3×3×3 k-mesh, bands at 4 k-points): 18 s on 16 vCPUs (AMD EPYC).", "r²SCAN+SOC single point with band energies (12 atoms, 45 k-points, with a search for the band edges over many further k-points): 30 s on 16 vCPUs (AMD EPYC).", "Together these used 13 vCPU-minutes.", "Of these, the runs added for a study of the band edges with spin–orbit coupling (methods run: r²SCAN+SOC) used 8.0 vCPU-minutes.", "A calculation may also rest on runs that weren't added for it."]}}